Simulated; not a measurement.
{"series": "on bare Ru(0001): WL₆ dissociates at its bond to L", "what_changes": "the ligand L", "about": "These values are gathered from the members' own records, and the series may have further members that aren't given here. A pair of members is compared in the methods that have both. The methods disagree on it if two put it in opposite orders, each by more than any stated margin, and it's otherwise too close to tell if one is within that margin. Signs are counted likewise. A percentage is null where the mean size is within the margin. Agreement between methods doesn't show that they're right.", "quantities": [{"quantity": "the adsorption energy, in eV", "methods_and_checks": ["Plane-wave PAW DFT on slabs in the DFT code, with no zero-point terms. A learned potential proposed the structures, r²SCAN+rVV10 converged them, and any other method is a single point on those. This sort of step missed our check against measurements. Against 10 barriers from the gas to the dissociation of H₂, CH₄ and NH₃ on elemental metals, derived from experiments, r²SCAN+rVV10 was off by 0.34 eV on average (55% of their mean size), and too low in 9. Of 24 differences over 0.3 eV between those cases, r²SCAN+rVV10 had the right sign in 24, and was off by 0.26 eV (35%) on average. Most of the references are for a rigid face, where ours relaxes. That of H₂ on Ru is on the way in from the gas, where ours is a later saddle. No precursor was checked. RPBE has no dispersion term, so can put a state that dispersion binds, as it does a large adsorbed molecule, far too high. The methods' agreement is therefore also counted without it."], "members": [{"member": "CO", "note": "Its own record lists a doubt. Its barrier is out of a deeper well, in which a bond has already changed.", "r²SCAN+rVV10": -3.93, "rev-vdW-DF2": -3.26, "RPBE": -0.8}, {"member": "F", "note": "Its own record lists a doubt. Its path starts with one bond already parted, for which no saddle was located.", "r²SCAN+rVV10": -1.29, "rev-vdW-DF2": -0.62, "RPBE": 0.94}], "agreement": {"margin": 0.03, "all methods but RPBE": {"on_each_member's_sign": {"agree": 2, "disagree": 0}, "on_each_pair's_order": {"agree": 1, "disagree": 0}}, "all methods": {"on_each_member's_sign": {"agree": 1, "disagree": 1}, "on_each_pair's_order": {"agree": 1, "disagree": 0}}, "rev-vdW-DF2 against r²SCAN+rVV10": {"on_each_member's_sign": {"agree": 2, "disagree": 0}, "on_each_pair's_order": {"agree": 1, "disagree": 0}, "mean_difference": 0.67, "mean_absolute_difference_as_percent_of_the_mean_size": 25.7, "mean_absolute_difference_in_changes_between_members_as_percent_of_their_mean_size": 0.0}, "RPBE against r²SCAN+rVV10": {"on_each_member's_sign": {"agree": 1, "disagree": 1}, "on_each_pair's_order": {"agree": 1, "disagree": 0}, "mean_difference": 2.68, "mean_absolute_difference_as_percent_of_the_mean_size": 102.7, "mean_absolute_difference_in_changes_between_members_as_percent_of_their_mean_size": 34.1}}}, {"quantity": "the reaction energy, in eV", "methods_and_checks": ["Plane-wave PAW DFT on slabs in the DFT code, with no zero-point terms. A learned potential proposed the structures, r²SCAN+rVV10 converged them, and any other method is a single point on those. This sort of step missed our check against measurements. Against 10 barriers from the gas to the dissociation of H₂, CH₄ and NH₃ on elemental metals, derived from experiments, r²SCAN+rVV10 was off by 0.34 eV on average (55% of their mean size), and too low in 9. Of 24 differences over 0.3 eV between those cases, r²SCAN+rVV10 had the right sign in 24, and was off by 0.26 eV (35%) on average. Most of the references are for a rigid face, where ours relaxes. That of H₂ on Ru is on the way in from the gas, where ours is a later saddle. No precursor was checked. RPBE has no dispersion term, so can put a state that dispersion binds, as it does a large adsorbed molecule, far too high. The methods' agreement is therefore also counted without it."], "members": [{"member": "CO", "note": "Its own record lists a doubt. Its barrier is out of a deeper well, in which a bond has already changed.", "r²SCAN+rVV10": -4.51, "rev-vdW-DF2": -3.82, "RPBE": -1.52}, {"member": "F", "note": "Its own record lists a doubt.", "r²SCAN+rVV10": -1.63, "rev-vdW-DF2": -0.9, "RPBE": 0.73}], "agreement": {"margin": 0.03, "all methods but RPBE": {"on_each_member's_sign": {"agree": 2, "disagree": 0}, "on_each_pair's_order": {"agree": 1, "disagree": 0}}, "all methods": {"on_each_member's_sign": {"agree": 1, "disagree": 1}, "on_each_pair's_order": {"agree": 1, "disagree": 0}}, "rev-vdW-DF2 against r²SCAN+rVV10": {"on_each_member's_sign": {"agree": 2, "disagree": 0}, "on_each_pair's_order": {"agree": 1, "disagree": 0}, "mean_difference": 0.71, "mean_absolute_difference_as_percent_of_the_mean_size": 23.1, "mean_absolute_difference_in_changes_between_members_as_percent_of_their_mean_size": 1.4}, "RPBE against r²SCAN+rVV10": {"on_each_member's_sign": {"agree": 1, "disagree": 1}, "on_each_pair's_order": {"agree": 1, "disagree": 0}, "mean_difference": 2.67, "mean_absolute_difference_as_percent_of_the_mean_size": 87.1, "mean_absolute_difference_in_changes_between_members_as_percent_of_their_mean_size": 21.9}}}]}